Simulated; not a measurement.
{"material": "amorphous Hf₀.₈Ca₀.₂O₁.₈ on GaN", "family": "amorphous insulators on GaN and silicon carbide", "design": {"channel": "GaN", "host": "Hf", "guest": "Ca", "share": 0.2, "nitrogen": 0}, "what": "one periodic stack of amorphous Hf₀.₈Ca₀.₂O₁.₈ and GaN(0001), with two interfaces", "formula": "Ca8Ga120Hf32H18N120O81", "method": "Quenched from the melt with the learned potential PET-MAD, and partly relaxed in r²SCAN with the channel's inner planes held. The barriers use this stack's line-up, HSE06 edges for the channel, and dielectric-dependent PBE0 edges for the vibrating glass. The channel is two mirrored halves, whose backs are capped with hydrogen and face each other across a gap.", "check_against_measurements": {"summary": "Barriers for holes were compared with 18 photoemission values from three groups, mostly of simple oxides on GaN. A change of insulator within one group's values was 0.63 eV off, against 1.03 eV for predicting no change, but among the metal oxides alone it was hardly better than predicting no change. Barriers for electrons failed the same check (1.6 eV off, no better than no change), and oxynitrides, the interface's own dipole and the other properties are unchecked.", "properties": {"barrier for holes": {"bar": "missed, with an error in a change of 0.63 eV, where 0.5 was allowed and predicting no change gives 1.03", "least_change_taken_as_resolved": "0.65 eV"}}, "failed": {"barrier for electrons": "an error in a change of 1.63 eV, against a bar of 0.50 and 1.60 for predicting no change"}}, "caveats": ["The hybrid's gaps of these glasses can miss those of real films by about 2 eV either way. Silica's is 9.9 eV against a measured 8.9 (Afanas'ev and Stesmans, 2000), and MgO's barriers on GaN are 2.3 eV for holes and 0.1 for electrons, against a measured 1.2 and 2.8 (Supardan and colleagues, 2019)."], "caution": "Some of these results are doubtful; see the notes after them.", "against_photoemission": "This very pair wasn't compared. In the check's HfO₂ on GaN, the barrier for holes is 0.31 eV above the median of 2 series of measurements (whose values span 1.3 eV). This design may miss by another amount.", "quench_ps": 13.8, "barriers_ev": {"electrons": 1.553, "holes": 1.53}, "r2scan_gap_at_one_k_point_ev": 2.32, "largest_force_left_ev_angstrom": 0.048, "structure_from_learned_potential": {"lattice_angstrom": [[9.567, 5.524, 0.0], [-9.567, 5.524, 0.0], [0.0, 0.0, 46.477]], "sites_fractional": [["Ga", 0.9988, 0.4996, 0.6034], ["Ga", 0.1677, 0.8304, 0.6038], ["Ga", 0.9998, 0.0022, 0.603], ["Ga", 0.1649, 0.3315, 0.603], ["Ga", 0.3332, 0.6646, 0.6041], ["Ga", 0.3331, 0.1656, 0.6051], ["Ga", 0.4984, 0.5009, 0.604], ["Ga", 0.6656, 0.8304, 0.6035], ["Ga", 0.4977, 0.9958, 0.6043], ["Ga", 0.6646, 0.3345, 0.6041], ["Ga", 0.8281, 0.6617, 0.6022], ["Ga", 0.8316, 0.165, 0.6025], ["N", 0.1662, 0.6644, 0.5898], ["N", 0.3332, 0.9989, 0.5905], ["N", 0.1685, 0.1663, 0.5897], ["N", 0.3317, 0.4987, 0.59], ["N", 0.4989, 0.8313, 0.5897], ["N", 0.4981, 0.3328, 0.5904], ["N", 0.664, 0.6655, 0.5891], ["N", 0.8321, 0.9993, 0.5894], ["N", 0.6633, 0.1657, 0.5909], ["N", 0.8313, 0.4975, 0.5891], ["N", 0.9995, 0.832, 0.591], ["N", 0.9978, 0.3313, 0.5895], ["Ga", 0.1668, 0.6663, 0.548], ["Ga", 0.3336, 0.0001, 0.5483], ["Ga", 0.1675, 0.1668, 0.5479], ["Ga", 0.3334, 0.5001, 0.548], ["Ga", 0.4998, 0.8331, 0.548], ["Ga", 0.4997, 0.3332, 0.5484], ["Ga", 0.666, 0.6665, 0.5476], ["Ga", 0.833, 0.9998, 0.5477], ["Ga", 0.6658, 0.1665, 0.5482], ["Ga", 0.833, 0.4994, 0.5476], ["Ga", 0.0002, 0.8331, 0.5483], ["Ga", 0.9999, 0.3332, 0.5477], ["N", 0.0, 0.5, 0.534], ["N", 0.1667, 0.8333, 0.534], ["N", 0.0, 0.0, 0.534], ["N", 0.1667, 0.3333, 0.534], ["N", 0.3333, 0.6667, 0.534], ["N", 0.3333, 0.1667, 0.534], ["N", 0.5, 0.5, 0.534], ["N", 0.6667, 0.8333, 0.534], ["N", 0.5, 0.0, 0.534], ["N", 0.6667, 0.3333, 0.534], ["N", 0.8333, 0.6667, 0.534], ["N", 0.8333, 0.1667, 0.534], ["Ga", 0.0, 0.5, 0.4919], ["Ga", 0.1667, 0.8333, 0.4919], ["Ga", 0.0, 0.0, 0.4919], ["Ga", 0.1667, 0.3333, 0.4919], ["Ga", 0.3333, 0.6667, 0.4919], ["Ga", 0.3333, 0.1667, 0.4919], ["Ga", 0.5, 0.5, 0.4919], ["Ga", 0.6667, 0.8333, 0.4919], ["Ga", 0.5, 0.0, 0.4919], ["Ga", 0.6667, 0.3333, 0.4919], ["Ga", 0.8333, 0.6667, 0.4919], ["Ga", 0.8333, 0.1667, 0.4919], ["N", 0.1667, 0.6667, 0.4782], ["N", 0.3333, 1.0, 0.4782], ["N", 0.1667, 0.1667, 0.4782], ["N", 0.3333, 0.5, 0.4782], ["N", 0.5, 0.8333, 0.4782], ["N", 0.5, 0.3333, 0.4782], ["N", 0.6667, 0.6667, 0.4782], ["N", 0.8333, 1.0, 0.4782], ["N", 0.6667, 0.1667, 0.4782], ["N", 0.8333, 0.5, 0.4782], ["N", 0.0, 0.8333, 0.4782], ["N", 1.0, 0.3333, 0.4782], ["Ga", 0.1667, 0.6667, 0.436], ["Ga", 0.3333, 1.0, 0.436], ["Ga", 0.1667, 0.1667, 0.436], ["Ga", 0.3333, 0.5, 0.436], ["Ga", 0.5, 0.8333, 0.436], ["Ga", 0.5, 0.3333, 0.436], ["Ga", 0.6667, 0.6667, 0.436], ["Ga", 0.8333, 1.0, 0.436], ["Ga", 0.6667, 0.1667, 0.436], ["Ga", 0.8333, 0.5, 0.436], ["Ga", 0.0, 0.8333, 0.436], ["Ga", 1.0, 0.3333, 0.436], ["N", 0.0, 0.5, 0.4223], ["N", 0.1667, 0.8333, 0.4223], ["N", 0.0, 0.0, 0.4223], ["N", 0.1667, 0.3333, 0.4223], ["N", 0.3333, 0.6667, 0.4223], ["N", 0.3333, 0.1667, 0.4223], ["N", 0.5, 0.5, 0.4223], ["N", 0.6667, 0.8333, 0.4223], ["N", 0.5, 0.0, 0.4223], ["N", 0.6667, 0.3333, 0.4223], ["N", 0.8333, 0.6667, 0.4223], ["N", 0.8333, 0.1667, 0.4223], ["Ga", 0.0, 0.5, 0.3802], ["Ga", 0.1667, 0.8333, 0.3802], ["Ga", 0.0, 0.0, 0.3802], ["Ga", 0.1667, 0.3333, 0.3802], ["Ga", 0.3333, 0.6667, 0.3802], ["Ga", 0.3333, 0.1667, 0.3802], ["Ga", 0.5, 0.5, 0.3802], ["Ga", 0.6667, 0.8333, 0.3802], ["Ga", 0.5, 0.0, 0.3802], ["Ga", 0.6667, 0.3333, 0.3802], ["Ga", 0.8333, 0.6667, 0.3802], ["Ga", 0.8333, 0.1667, 0.3802], ["N", 0.1667, 0.6667, 0.3664], ["N", 0.3333, 1.0, 0.3664], ["N", 0.1667, 0.1667, 0.3664], ["N", 0.3333, 0.5, 0.3664], ["N", 0.5, 0.8333, 0.3664], ["N", 0.5, 0.3333, 0.3664], ["N", 0.6667, 0.6667, 0.3664], ["N", 0.8333, 1.0, 0.3664], ["N", 0.6667, 0.1667, 0.3664], ["N", 0.8333, 0.5, 0.3664], ["N", 0.0, 0.8333, 0.3664], ["N", 1.0, 0.3333, 0.3664], ["H", 0.3333, 1.0, 0.3444], ["H", 0.1667, 0.1667, 0.3444], ["H", 0.3333, 0.5, 0.3444], ["H", 0.5, 0.8333, 0.3444], ["H", 0.6667, 0.6667, 0.3444], ["H", 0.6667, 0.1667, 0.3444], ["H", 0.8333, 0.5, 0.3444], ["H", 0.0, 0.8333, 0.3444], ["H", 1.0, 0.3333, 0.3444], ["Ga", 0.0021, 0.5031, 0.0006], ["Ga", 0.1693, 0.8349, 0.0], ["Ga", 0.0033, 0.0005, 0.9999], ["Ga", 0.1701, 0.3326, 0.0007], ["Ga", 0.3368, 0.6685, 0.0004], ["Ga", 0.3356, 0.1679, 0.0009], ["Ga", 0.4993, 0.4986, 0.9998], ["Ga", 0.6666, 0.8334, 0.0015], ["Ga", 0.5021, 0.003, 0.9993], ["Ga", 0.6679, 0.3338, 0.9994], ["Ga", 0.8383, 0.668, 0.0], ["Ga", 0.839, 0.1697, 0.0019], ["N", 0.1701, 0.6694, 0.0137], ["N", 0.3341, 0.0005, 0.0141], ["N", 0.168, 0.1665, 0.0142], ["N", 0.3362, 0.5012, 0.0143], ["N", 0.5011, 0.836, 0.0139], ["N", 0.5021, 0.3345, 0.0139], ["N", 0.6683, 0.6654, 0.0131], ["N", 0.8343, 0.9989, 0.0146], ["N", 0.6691, 0.1685, 0.0136], ["N", 0.8348, 0.4998, 0.014], ["N", 0.0027, 0.8335, 0.0138], ["N", 0.0063, 0.3385, 0.0142], ["Ga", 0.1673, 0.6673, 0.0558], ["Ga", 0.3334, 0.9998, 0.0558], ["Ga", 0.1667, 0.1665, 0.056], ["Ga", 0.3339, 0.5002, 0.056], ["Ga", 0.4999, 0.834, 0.0558], ["Ga", 0.5005, 0.3336, 0.0558], ["Ga", 0.6669, 0.6662, 0.0556], ["Ga", 0.8338, 0.9998, 0.0561], ["Ga", 0.6666, 0.1669, 0.0556], ["Ga", 0.8334, 0.4997, 0.0558], ["Ga", 0.0005, 0.8335, 0.0557], ["Ga", 0.0013, 0.3344, 0.0561], ["N", 0.0, 0.5, 0.0697], ["N", 0.1667, 0.8333, 0.0697], ["N", 0.0, 0.0, 0.0697], ["N", 0.1667, 0.3333, 0.0697], ["N", 0.3333, 0.6667, 0.0697], ["N", 0.3333, 0.1667, 0.0697], ["N", 0.5, 0.5, 0.0697], ["N", 0.6667, 0.8333, 0.0697], ["N", 0.5, 0.0, 0.0697], ["N", 0.6667, 0.3333, 0.0697], ["N", 0.8333, 0.6667, 0.0697], ["N", 0.8333, 0.1667, 0.0697], ["Ga", 0.0, 0.5, 0.1118], ["Ga", 0.1667, 0.8333, 0.1118], ["Ga", 0.0, 0.0, 0.1118], ["Ga", 0.1667, 0.3333, 0.1118], ["Ga", 0.3333, 0.6667, 0.1118], ["Ga", 0.3333, 0.1667, 0.1118], ["Ga", 0.5, 0.5, 0.1118], ["Ga", 0.6667, 0.8333, 0.1118], ["Ga", 0.5, 0.0, 0.1118], ["Ga", 0.6667, 0.3333, 0.1118], ["Ga", 0.8333, 0.6667, 0.1118], ["Ga", 0.8333, 0.1667, 0.1118], ["N", 0.1667, 0.6667, 0.1255], ["N", 0.3333, 1.0, 0.1255], ["N", 0.1667, 0.1667, 0.1255], ["N", 0.3333, 0.5, 0.1255], ["N", 0.5, 0.8333, 0.1255], ["N", 0.5, 0.3333, 0.1255], ["N", 0.6667, 0.6667, 0.1255], ["N", 0.8333, 1.0, 0.1255], ["N", 0.6667, 0.1667, 0.1255], ["N", 0.8333, 0.5, 0.1255], ["N", 0.0, 0.8333, 0.1255], ["N", 1.0, 0.3333, 0.1255], ["Ga", 0.1667, 0.6667, 0.1676], ["Ga", 0.3333, 1.0, 0.1676], ["Ga", 0.1667, 0.1667, 0.1676], ["Ga", 0.3333, 0.5, 0.1676], ["Ga", 0.5, 0.8333, 0.1676], ["Ga", 0.5, 0.3333, 0.1676], ["Ga", 0.6667, 0.6667, 0.1676], ["Ga", 0.8333, 1.0, 0.1676], ["Ga", 0.6667, 0.1667, 0.1676], ["Ga", 0.8333, 0.5, 0.1676], ["Ga", 0.0, 0.8333, 0.1676], ["Ga", 1.0, 0.3333, 0.1676], ["N", 0.0, 0.5, 0.1814], ["N", 0.1667, 0.8333, 0.1814], ["N", 0.0, 0.0, 0.1814], ["N", 0.1667, 0.3333, 0.1814], ["N", 0.3333, 0.6667, 0.1814], ["N", 0.3333, 0.1667, 0.1814], ["N", 0.5, 0.5, 0.1814], ["N", 0.6667, 0.8333, 0.1814], ["N", 0.5, 0.0, 0.1814], ["N", 0.6667, 0.3333, 0.1814], ["N", 0.8333, 0.6667, 0.1814], ["N", 0.8333, 0.1667, 0.1814], ["Ga", 0.0, 0.5, 0.2235], ["Ga", 0.1667, 0.8333, 0.2235], ["Ga", 0.0, 0.0, 0.2235], ["Ga", 0.1667, 0.3333, 0.2235], ["Ga", 0.3333, 0.6667, 0.2235], ["Ga", 0.3333, 0.1667, 0.2235], ["Ga", 0.5, 0.5, 0.2235], ["Ga", 0.6667, 0.8333, 0.2235], ["Ga", 0.5, 0.0, 0.2235], ["Ga", 0.6667, 0.3333, 0.2235], ["Ga", 0.8333, 0.6667, 0.2235], ["Ga", 0.8333, 0.1667, 0.2235], ["N", 0.1667, 0.6667, 0.2373], ["N", 0.3333, 1.0, 0.2373], ["N", 0.1667, 0.1667, 0.2373], ["N", 0.3333, 0.5, 0.2373], ["N", 0.5, 0.8333, 0.2373], ["N", 0.5, 0.3333, 0.2373], ["N", 0.6667, 0.6667, 0.2373], ["N", 0.8333, 1.0, 0.2373], ["N", 0.6667, 0.1667, 0.2373], ["N", 0.8333, 0.5, 0.2373], ["N", 0.0, 0.8333, 0.2373], ["N", 1.0, 0.3333, 0.2373], ["H", 0.3333, 1.0, 0.2592], ["H", 0.1667, 0.1667, 0.2592], ["H", 0.3333, 0.5, 0.2592], ["H", 0.5, 0.8333, 0.2592], ["H", 0.6667, 0.6667, 0.2592], ["H", 0.6667, 0.1667, 0.2592], ["H", 0.8333, 0.5, 0.2592], ["H", 0.0, 0.8333, 0.2592], ["H", 1.0, 0.3333, 0.2592], ["Hf", 0.3334, 0.1599, 0.6852], ["O", 0.9994, 0.3189, 0.7563], ["O", 0.0205, 0.5224, 0.9604], ["O", 0.8733, 0.7392, 0.7525], ["Hf", 0.6563, 0.5071, 0.6664], ["O", 0.7306, 0.854, 0.8538], ["O", 0.7574, 0.81, 0.7985], ["O", 0.8636, 0.1753, 0.9633], ["O", 0.8793, 0.9694, 0.9023], ["O", 0.6648, 0.6659, 0.9161], ["O", 0.5059, 0.3812, 0.9074], ["Ca", 0.9879, 0.8236, 0.6619], ["O", 0.3151, 0.3446, 0.8512], ["O", 0.0341, 0.8324, 0.9051], ["Hf", 0.1642, 0.4895, 0.9383], ["O", 0.0082, 0.3574, 0.9125], ["Ca", 0.1359, 0.801, 0.7367], ["O", 0.1543, 0.3228, 0.6425], ["Hf", 0.8405, 0.345, 0.6667], ["O", 0.6602, 0.8347, 0.9611], ["O", 0.6716, 0.8425, 0.6427], ["O", 0.6255, 0.458, 0.7542], ["O", 0.2169, 0.0165, 0.8573], ["Ca", 0.3175, 0.486, 0.6713], ["O", 0.96, 0.8226, 0.8351], ["Hf", 0.6775, 0.5089, 0.9364], ["O", 0.0005, 0.0137, 0.6426], ["O", 0.8075, 0.647, 0.6417], ["O", 0.3668, 0.8397, 0.7531], ["O", 0.6728, 0.3524, 0.96], ["Hf", 0.4238, 0.722, 0.7274], ["O", 0.5143, 0.8786, 0.6977], ["Hf", 0.8946, 0.9739, 0.8269], ["O", 0.5352, 0.2349, 0.8541], ["Hf", 0.3323, 0.9928, 0.9367], ["Hf", 0.0703, 0.1985, 0.7736], ["O", 0.1965, 0.3457, 0.9609], ["O", 0.9742, 0.3051, 0.6889], ["O", 0.3643, 0.9257, 0.8977], ["Hf", 0.6987, 0.9858, 0.8812], ["O", 0.4737, 0.3698, 0.6934], ["O", 0.5033, 0.5076, 0.6438], ["O", 0.5059, 0.7912, 0.8988], ["Hf", 0.8312, 0.0011, 0.9429], ["O", 0.1299, 0.79, 0.7901], ["O", 0.3321, 0.6652, 0.644], ["Hf", 0.4992, 0.3855, 0.864], ["O", 0.5817, 0.0133, 0.8525], ["O", 0.5264, 0.8299, 0.8004], ["O", 0.4969, 0.9697, 0.6446], ["Hf", 0.5085, 0.0542, 0.7226], ["O", 0.2899, 0.8006, 0.8452], ["Ca", 0.795, 0.2825, 0.931], ["O", 0.4991, 0.4955, 0.9589], ["O", 0.0947, 0.3267, 0.8071], ["Hf", 0.0135, 0.6801, 0.9316], ["O", 0.8502, 0.6555, 0.9602], ["Hf", 0.2764, 0.47, 0.8251], ["Hf", 0.6697, 0.9823, 0.6663], ["Hf", 0.696, 0.9406, 0.774], ["O", 0.8974, 0.0284, 0.7517], ["O", 0.9691, 0.5621, 0.7499], ["O", 0.6654, 0.1546, 0.6948], ["O", 0.6338, 0.8061, 0.7405], ["Hf", 0.3197, 0.3016, 0.932], ["O", 0.2595, 0.6801, 0.7016], ["Hf", 0.0262, 0.4742, 0.7815], ["O", 0.9778, 0.4837, 0.6422], ["O", 0.3643, 0.0061, 0.8122], ["O", 0.1743, 0.8208, 0.644], ["O", 0.4845, 0.0149, 0.9605], ["Hf", 0.311, 0.6982, 0.8787], ["O", 0.3397, 0.1581, 0.6444], ["Hf", 0.0504, 0.2909, 0.8765], ["O", 0.3352, 0.1693, 0.9611], ["Hf", 0.0987, 0.0304, 0.8904], ["O", 0.0292, 0.1042, 0.8569], ["O", 0.6443, 0.0724, 0.7543], ["O", 0.6716, 0.3498, 0.6446], ["O", 0.8359, 0.0056, 0.6928], ["O", 0.167, 0.6483, 0.912], ["Ca", 0.7401, 0.2232, 0.8289], ["O", 0.3276, 0.9711, 0.6961], ["Ca", 0.8444, 0.1809, 0.7251], ["O", 0.2595, 0.2732, 0.7599], ["Ca", 0.8602, 0.6519, 0.7986], ["O", 0.8458, 0.1895, 0.8671], ["O", 0.1705, 0.8384, 0.9589], ["Hf", 0.3339, 0.8137, 0.7986], ["O", 0.8356, 0.5352, 0.9103], ["Hf", 0.4352, 0.3768, 0.7373], ["O", 0.8255, 0.0837, 0.8048], ["O", 0.1635, 0.487, 0.861], ["Ca", 0.8175, 0.7254, 0.8798], ["Hf", 0.1534, 0.9423, 0.8172], ["O", 0.396, 0.531, 0.7241], ["O", 0.434, 0.1833, 0.7294], ["Hf", 0.322, 0.8132, 0.6669], ["Hf", 0.5849, 0.6937, 0.8239], ["O", 0.2246, 0.6005, 0.797], ["O", 0.1453, 0.2247, 0.906], ["O", 0.6464, 0.5662, 0.8467], ["O", 0.8764, 0.4415, 0.8073], ["O", 0.4205, 0.6482, 0.8491], ["Hf", 0.0236, 0.1701, 0.6683], ["O", 0.793, 0.4576, 0.6946], ["O", 0.7403, 0.662, 0.7011], ["O", 0.3332, 0.5106, 0.9144], ["O", 0.1792, 0.1943, 0.6938], ["O", 0.8204, 0.1598, 0.644], ["Hf", 0.5068, 0.6806, 0.933], ["Hf", 0.4069, 0.0203, 0.8586], ["O", 0.2901, 0.1175, 0.9104], ["O", 0.4499, 0.5288, 0.802], ["O", 0.0252, 0.8863, 0.7079], ["O", 0.7043, 0.0581, 0.9191], ["Hf", 0.8469, 0.8607, 0.7224], ["Hf", 0.796, 0.5558, 0.7314], ["O", 0.3429, 0.655, 0.9608], ["O", 0.0714, 0.0457, 0.7993], ["O", 0.9892, 0.9962, 0.9611]]}, "structure_after_r2scan": {"lattice_angstrom": [[9.567, 5.524, 0.0], [-9.567, 5.524, 0.0], [0.0, 0.0, 46.477]], "sites_fractional": [["Ga", 0.9975, 0.4978, 0.6033], ["Ga", 0.1668, 0.8291, 0.6037], ["Ga", 0.9988, 0.0009, 0.6028], ["Ga", 0.1638, 0.33, 0.603], ["Ga", 0.3322, 0.6636, 0.6041], ["Ga", 0.3323, 0.1644, 0.6049], ["Ga", 0.4979, 0.4996, 0.6038], ["Ga", 0.6645, 0.8295, 0.6033], ["Ga", 0.4966, 0.9944, 0.6042], ["Ga", 0.6637, 0.3331, 0.6041], ["Ga", 0.8268, 0.6601, 0.6022], ["Ga", 0.8304, 0.1638, 0.6025], ["N", 0.1652, 0.663, 0.5898], ["N", 0.3323, 0.9976, 0.5904], ["N", 0.1676, 0.165, 0.5896], ["N", 0.3309, 0.4973, 0.5901], ["N", 0.4977, 0.8301, 0.5896], ["N", 0.4975, 0.3318, 0.5904], ["N", 0.6633, 0.6645, 0.589], ["N", 0.8311, 0.9984, 0.5893], ["N", 0.6622, 0.1644, 0.5908], ["N", 0.8304, 0.4963, 0.589], ["N", 0.9985, 0.8306, 0.591], ["N", 0.9968, 0.3299, 0.5895], ["Ga", 0.1667, 0.6661, 0.548], ["Ga", 0.3335, 0.0001, 0.5483], ["Ga", 0.1675, 0.1668, 0.5479], ["Ga", 0.3333, 0.5, 0.5481], ["Ga", 0.4996, 0.8329, 0.548], ["Ga", 0.4996, 0.3332, 0.5483], ["Ga", 0.6659, 0.6664, 0.5476], ["Ga", 0.8329, 0.9997, 0.5476], ["Ga", 0.6657, 0.1664, 0.5482], ["Ga", 0.8329, 0.4992, 0.5476], ["Ga", 0.0001, 0.833, 0.5483], ["Ga", 0.9998, 0.3331, 0.5478], ["N", 0.0, 0.5, 0.534], ["N", 0.1667, 0.8333, 0.534], ["N", 0.0, 0.0, 0.534], ["N", 0.1667, 0.3333, 0.534], ["N", 0.3333, 0.6667, 0.534], ["N", 0.3333, 0.1667, 0.534], ["N", 0.5, 0.5, 0.534], ["N", 0.6667, 0.8333, 0.534], ["N", 0.5, 0.0, 0.534], ["N", 0.6667, 0.3333, 0.534], ["N", 0.8333, 0.6667, 0.534], ["N", 0.8333, 0.1667, 0.534], ["Ga", 0.0, 0.5, 0.4919], ["Ga", 0.1667, 0.8333, 0.4919], ["Ga", 0.0, 0.0, 0.4919], ["Ga", 0.1667, 0.3333, 0.4919], ["Ga", 0.3333, 0.6667, 0.4919], ["Ga", 0.3333, 0.1667, 0.4919], ["Ga", 0.5, 0.5, 0.4919], ["Ga", 0.6667, 0.8333, 0.4919], ["Ga", 0.5, 0.0, 0.4919], ["Ga", 0.6667, 0.3333, 0.4919], ["Ga", 0.8333, 0.6667, 0.4919], ["Ga", 0.8333, 0.1667, 0.4919], ["N", 0.1667, 0.6667, 0.4782], ["N", 0.3333, 1.0, 0.4782], ["N", 0.1667, 0.1667, 0.4782], ["N", 0.3333, 0.5, 0.4782], ["N", 0.5, 0.8333, 0.4782], ["N", 0.5, 0.3333, 0.4782], ["N", 0.6667, 0.6667, 0.4782], ["N", 0.8333, 1.0, 0.4782], ["N", 0.6667, 0.1667, 0.4782], ["N", 0.8333, 0.5, 0.4782], ["N", 0.0, 0.8333, 0.4782], ["N", 1.0, 0.3333, 0.4782], ["Ga", 0.1667, 0.6667, 0.436], ["Ga", 0.3333, 1.0, 0.436], ["Ga", 0.1667, 0.1667, 0.436], ["Ga", 0.3333, 0.5, 0.436], ["Ga", 0.5, 0.8333, 0.436], ["Ga", 0.5, 0.3333, 0.436], ["Ga", 0.6667, 0.6667, 0.436], ["Ga", 0.8333, 1.0, 0.436], ["Ga", 0.6667, 0.1667, 0.436], ["Ga", 0.8333, 0.5, 0.436], ["Ga", 0.0, 0.8333, 0.436], ["Ga", 1.0, 0.3333, 0.436], ["N", 0.0, 0.5, 0.4223], ["N", 0.1667, 0.8333, 0.4223], ["N", 0.0, 0.0, 0.4223], ["N", 0.1667, 0.3333, 0.4223], ["N", 0.3333, 0.6667, 0.4223], ["N", 0.3333, 0.1667, 0.4223], ["N", 0.5, 0.5, 0.4223], ["N", 0.6667, 0.8333, 0.4223], ["N", 0.5, 0.0, 0.4223], ["N", 0.6667, 0.3333, 0.4223], ["N", 0.8333, 0.6667, 0.4223], ["N", 0.8333, 0.1667, 0.4223], ["Ga", 0.0, 0.5, 0.3802], ["Ga", 0.1667, 0.8333, 0.3802], ["Ga", 0.0, 0.0, 0.3802], ["Ga", 0.1667, 0.3333, 0.3802], ["Ga", 0.3333, 0.6667, 0.3802], ["Ga", 0.3333, 0.1667, 0.3802], ["Ga", 0.5, 0.5, 0.3802], ["Ga", 0.6667, 0.8333, 0.3802], ["Ga", 0.5, 0.0, 0.3802], ["Ga", 0.6667, 0.3333, 0.3802], ["Ga", 0.8333, 0.6667, 0.3802], ["Ga", 0.8333, 0.1667, 0.3802], ["N", 0.1667, 0.6667, 0.3664], ["N", 0.3333, 1.0, 0.3664], ["N", 0.1667, 0.1667, 0.3664], ["N", 0.3333, 0.5, 0.3664], ["N", 0.5, 0.8333, 0.3664], ["N", 0.5, 0.3333, 0.3664], ["N", 0.6667, 0.6667, 0.3664], ["N", 0.8333, 1.0, 0.3664], ["N", 0.6667, 0.1667, 0.3664], ["N", 0.8333, 0.5, 0.3664], ["N", 0.0, 0.8333, 0.3664], ["N", 1.0, 0.3333, 0.3664], ["H", 0.3333, 1.0, 0.3444], ["H", 0.1667, 0.1667, 0.3444], ["H", 0.3333, 0.5, 0.3444], ["H", 0.5, 0.8333, 0.3444], ["H", 0.6667, 0.6667, 0.3444], ["H", 0.6667, 0.1667, 0.3444], ["H", 0.8333, 0.5, 0.3444], ["H", 0.0, 0.8333, 0.3444], ["H", 1.0, 0.3333, 0.3444], ["Ga", 0.0023, 0.5047, 0.0005], ["Ga", 0.1695, 0.8364, 0.9999], ["Ga", 0.0036, 0.0022, 0.9996], ["Ga", 0.1706, 0.3344, 0.0003], ["Ga", 0.3368, 0.67, 0.0003], ["Ga", 0.3358, 0.1696, 0.0008], ["Ga", 0.4994, 0.5004, 0.9997], ["Ga", 0.6669, 0.8352, 0.0013], ["Ga", 0.5026, 0.005, 0.9992], ["Ga", 0.6679, 0.336, 0.9993], ["Ga", 0.8385, 0.6697, 0.9999], ["Ga", 0.8393, 0.1714, 0.002], ["N", 0.1703, 0.6709, 0.0136], ["N", 0.3344, 0.0022, 0.0139], ["N", 0.1684, 0.1684, 0.014], ["N", 0.3364, 0.5028, 0.0141], ["N", 0.5014, 0.8377, 0.0137], ["N", 0.5023, 0.3366, 0.0138], ["N", 0.6687, 0.6673, 0.0129], ["N", 0.8349, 0.0005, 0.0144], ["N", 0.6695, 0.1706, 0.0135], ["N", 0.8353, 0.5018, 0.0139], ["N", 0.0032, 0.8353, 0.0136], ["N", 0.0069, 0.3403, 0.0141], ["Ga", 0.1673, 0.6674, 0.0557], ["Ga", 0.3334, 0.0001, 0.0557], ["Ga", 0.1667, 0.1668, 0.0559], ["Ga", 0.3339, 0.5003, 0.0559], ["Ga", 0.4999, 0.8342, 0.0558], ["Ga", 0.5005, 0.334, 0.0557], ["Ga", 0.6669, 0.6663, 0.0555], ["Ga", 0.8338, 0.9999, 0.0561], ["Ga", 0.6665, 0.1672, 0.0556], ["Ga", 0.8334, 0.5, 0.0557], ["Ga", 0.0005, 0.8337, 0.0556], ["Ga", 0.0015, 0.3348, 0.056], ["N", 0.0, 0.5, 0.0697], ["N", 0.1667, 0.8333, 0.0697], ["N", 0.0, 0.0, 0.0697], ["N", 0.1667, 0.3333, 0.0697], ["N", 0.3333, 0.6667, 0.0697], ["N", 0.3333, 0.1667, 0.0697], ["N", 0.5, 0.5, 0.0697], ["N", 0.6667, 0.8333, 0.0697], ["N", 0.5, 0.0, 0.0697], ["N", 0.6667, 0.3333, 0.0697], ["N", 0.8333, 0.6667, 0.0697], ["N", 0.8333, 0.1667, 0.0697], ["Ga", 0.0, 0.5, 0.1118], ["Ga", 0.1667, 0.8333, 0.1118], ["Ga", 0.0, 0.0, 0.1118], ["Ga", 0.1667, 0.3333, 0.1118], ["Ga", 0.3333, 0.6667, 0.1118], ["Ga", 0.3333, 0.1667, 0.1118], ["Ga", 0.5, 0.5, 0.1118], ["Ga", 0.6667, 0.8333, 0.1118], ["Ga", 0.5, 0.0, 0.1118], ["Ga", 0.6667, 0.3333, 0.1118], ["Ga", 0.8333, 0.6667, 0.1118], ["Ga", 0.8333, 0.1667, 0.1118], ["N", 0.1667, 0.6667, 0.1255], ["N", 0.3333, 1.0, 0.1255], ["N", 0.1667, 0.1667, 0.1255], ["N", 0.3333, 0.5, 0.1255], ["N", 0.5, 0.8333, 0.1255], ["N", 0.5, 0.3333, 0.1255], ["N", 0.6667, 0.6667, 0.1255], ["N", 0.8333, 1.0, 0.1255], ["N", 0.6667, 0.1667, 0.1255], ["N", 0.8333, 0.5, 0.1255], ["N", 0.0, 0.8333, 0.1255], ["N", 1.0, 0.3333, 0.1255], ["Ga", 0.1667, 0.6667, 0.1676], ["Ga", 0.3333, 1.0, 0.1676], ["Ga", 0.1667, 0.1667, 0.1676], ["Ga", 0.3333, 0.5, 0.1676], ["Ga", 0.5, 0.8333, 0.1676], ["Ga", 0.5, 0.3333, 0.1676], ["Ga", 0.6667, 0.6667, 0.1676], ["Ga", 0.8333, 1.0, 0.1676], ["Ga", 0.6667, 0.1667, 0.1676], ["Ga", 0.8333, 0.5, 0.1676], ["Ga", 0.0, 0.8333, 0.1676], ["Ga", 1.0, 0.3333, 0.1676], ["N", 0.0, 0.5, 0.1814], ["N", 0.1667, 0.8333, 0.1814], ["N", 0.0, 0.0, 0.1814], ["N", 0.1667, 0.3333, 0.1814], ["N", 0.3333, 0.6667, 0.1814], ["N", 0.3333, 0.1667, 0.1814], ["N", 0.5, 0.5, 0.1814], ["N", 0.6667, 0.8333, 0.1814], ["N", 0.5, 0.0, 0.1814], ["N", 0.6667, 0.3333, 0.1814], ["N", 0.8333, 0.6667, 0.1814], ["N", 0.8333, 0.1667, 0.1814], ["Ga", 0.0, 0.5, 0.2235], ["Ga", 0.1667, 0.8333, 0.2235], ["Ga", 0.0, 0.0, 0.2235], ["Ga", 0.1667, 0.3333, 0.2235], ["Ga", 0.3333, 0.6667, 0.2235], ["Ga", 0.3333, 0.1667, 0.2235], ["Ga", 0.5, 0.5, 0.2235], ["Ga", 0.6667, 0.8333, 0.2235], ["Ga", 0.5, 0.0, 0.2235], ["Ga", 0.6667, 0.3333, 0.2235], ["Ga", 0.8333, 0.6667, 0.2235], ["Ga", 0.8333, 0.1667, 0.2235], ["N", 0.1667, 0.6667, 0.2373], ["N", 0.3333, 1.0, 0.2373], ["N", 0.1667, 0.1667, 0.2373], ["N", 0.3333, 0.5, 0.2373], ["N", 0.5, 0.8333, 0.2373], ["N", 0.5, 0.3333, 0.2373], ["N", 0.6667, 0.6667, 0.2373], ["N", 0.8333, 1.0, 0.2373], ["N", 0.6667, 0.1667, 0.2373], ["N", 0.8333, 0.5, 0.2373], ["N", 0.0, 0.8333, 0.2373], ["N", 1.0, 0.3333, 0.2373], ["H", 0.3333, 1.0, 0.2592], ["H", 0.1667, 0.1667, 0.2592], ["H", 0.3333, 0.5, 0.2592], ["H", 0.5, 0.8333, 0.2592], ["H", 0.6667, 0.6667, 0.2592], ["H", 0.6667, 0.1667, 0.2592], ["H", 0.8333, 0.5, 0.2592], ["H", 0.0, 0.8333, 0.2592], ["H", 1.0, 0.3333, 0.2592], ["Hf", 0.3319, 0.1574, 0.685], ["O", 0.9959, 0.3181, 0.756], ["O", 0.0187, 0.5231, 0.9602], ["O", 0.8709, 0.7376, 0.7527], ["Hf", 0.6554, 0.5049, 0.6666], ["O", 0.731, 0.8559, 0.8537], ["O", 0.7582, 0.8124, 0.7984], ["O", 0.864, 0.1778, 0.9634], ["O", 0.8807, 0.9745, 0.9021], ["O", 0.6646, 0.6695, 0.9156], ["O", 0.5059, 0.3849, 0.9071], ["Ca", 0.9858, 0.8213, 0.6621], ["O", 0.3222, 0.3471, 0.8496], ["O", 0.0346, 0.8355, 0.905], ["Hf", 0.1635, 0.4924, 0.9379], ["O", 0.0065, 0.3584, 0.9124], ["Ca", 0.132, 0.7983, 0.7372], ["O", 0.1512, 0.3195, 0.6423], ["Hf", 0.8383, 0.3424, 0.6669], ["O", 0.6613, 0.838, 0.9608], ["O", 0.6686, 0.8415, 0.6423], ["O", 0.6229, 0.4546, 0.7538], ["O", 0.2174, 0.0184, 0.8574], ["Ca", 0.3173, 0.4833, 0.6713], ["O", 0.9614, 0.826, 0.8352], ["Hf", 0.6779, 0.5132, 0.9362], ["O", 0.9971, 0.0105, 0.6423], ["O", 0.8057, 0.6444, 0.6416], ["O", 0.3657, 0.842, 0.7529], ["O", 0.6718, 0.3564, 0.9599], ["Hf", 0.4205, 0.7199, 0.7275], ["O", 0.5111, 0.8731, 0.6974], ["Hf", 0.8949, 0.9767, 0.827], ["O", 0.5362, 0.2359, 0.8539], ["Hf", 0.3326, 0.9953, 0.9371], ["Hf", 0.067, 0.1982, 0.7734], ["O", 0.1964, 0.3484, 0.9604], ["O", 0.9714, 0.3011, 0.6887], ["O", 0.3649, 0.9293, 0.8982], ["Hf", 0.6967, 0.986, 0.8812], ["O", 0.4712, 0.3674, 0.693], ["O", 0.5033, 0.5051, 0.6435], ["O", 0.507, 0.7948, 0.8989], ["Hf", 0.8322, 0.0048, 0.9427], ["O", 0.1304, 0.7932, 0.7901], ["O", 0.3304, 0.6631, 0.6438], ["Hf", 0.5031, 0.3881, 0.8636], ["O", 0.5806, 0.0135, 0.8523], ["O", 0.526, 0.8313, 0.8002], ["O", 0.4939, 0.9673, 0.6444], ["Hf", 0.5048, 0.0508, 0.723], ["O", 0.2917, 0.8005, 0.8456], ["Ca", 0.7953, 0.2855, 0.9317], ["O", 0.4994, 0.4999, 0.9586], ["O", 0.0959, 0.3301, 0.8065], ["Hf", 0.0128, 0.6832, 0.9313], ["O", 0.8496, 0.6598, 0.96], ["Hf", 0.2782, 0.4719, 0.8248], ["Hf", 0.6665, 0.9797, 0.6663], ["Hf", 0.6956, 0.9404, 0.774], ["O", 0.8966, 0.0277, 0.7512], ["O", 0.9664, 0.5604, 0.7507], ["O", 0.6612, 0.15, 0.6948], ["O", 0.6325, 0.8066, 0.7402], ["Hf", 0.3201, 0.3029, 0.9318], ["O", 0.2563, 0.6786, 0.7019], ["Hf", 0.0249, 0.4713, 0.782], ["O", 0.9746, 0.4794, 0.642], ["O", 0.3644, 0.0066, 0.8125], ["O", 0.1724, 0.8185, 0.6438], ["O", 0.4856, 0.0176, 0.9604], ["Hf", 0.3111, 0.6958, 0.8789], ["O", 0.3366, 0.1568, 0.6442], ["Hf", 0.0471, 0.2915, 0.8765], ["O", 0.3362, 0.1722, 0.9611], ["Hf", 0.1006, 0.0342, 0.8903], ["O", 0.0315, 0.1074, 0.8566], ["O", 0.643, 0.0716, 0.7542], ["O", 0.67, 0.3475, 0.6445], ["O", 0.8336, 0.0024, 0.6924], ["O", 0.1636, 0.6492, 0.9115], ["Ca", 0.7355, 0.2231, 0.8286], ["O", 0.3264, 0.9692, 0.6956], ["Ca", 0.8418, 0.178, 0.725], ["O", 0.2545, 0.2719, 0.7587], ["Ca", 0.8627, 0.6533, 0.7991], ["O", 0.8441, 0.1878, 0.866], ["O", 0.1706, 0.8396, 0.9588], ["Hf", 0.3335, 0.8147, 0.799], ["O", 0.8347, 0.5388, 0.9099], ["Hf", 0.4331, 0.3748, 0.737], ["O", 0.8285, 0.0865, 0.804], ["O", 0.1639, 0.4868, 0.8608], ["Ca", 0.8192, 0.7272, 0.8794], ["Hf", 0.1537, 0.9456, 0.8172], ["O", 0.397, 0.5307, 0.7231], ["O", 0.4324, 0.1814, 0.7292], ["Hf", 0.3195, 0.8105, 0.667], ["Hf", 0.5852, 0.6954, 0.8237], ["O", 0.2241, 0.6024, 0.7968], ["O", 0.1492, 0.2308, 0.9053], ["O", 0.6495, 0.5676, 0.8458], ["O", 0.8745, 0.4409, 0.8073], ["O", 0.4212, 0.6491, 0.849], ["Hf", 0.0211, 0.1668, 0.6682], ["O", 0.7921, 0.4557, 0.6948], ["O", 0.7391, 0.6597, 0.701], ["O", 0.3325, 0.5185, 0.9135], ["O", 0.1765, 0.1895, 0.6934], ["O", 0.8163, 0.1573, 0.6437], ["Hf", 0.5071, 0.6839, 0.933], ["Hf", 0.4061, 0.0206, 0.8589], ["O", 0.2904, 0.1201, 0.9104], ["O", 0.4498, 0.5347, 0.8009], ["O", 0.0224, 0.8824, 0.7078], ["O", 0.7068, 0.0632, 0.9189], ["Hf", 0.8442, 0.858, 0.7225], ["Hf", 0.7944, 0.5541, 0.7317], ["O", 0.3418, 0.6578, 0.9607], ["O", 0.0712, 0.0478, 0.7991], ["O", 0.9905, 0.9995, 0.9607]]}, "definitions": "The barrier for holes is the channel's valence edge less the insulator's, and that for electrons is the insulator's conduction edge less the channel's. By our own rule, the glass's valence edge passes over one filled level for every 20 anions, which in oxides usually puts it 0.2 to 0.7 eV under the highest, and with nitrogen can put it further. Its conduction edge passes over up to as many empty levels that are spread over fewer than ten atoms.", "notes_on_the_results": {"known_limit": "Against 12 measured cases on GaN and SiC, ten of this method's conduction edges were within about 0.8 eV, as often high as low. MgO's was about 3 eV too low, and that of an oxide of Al and Ti 1.5 eV too high. So a change in the barrier for electrons between insulators was no better than predicting none. "}, "run_times": ["r²SCAN and HSE06 on the channel's crystal (4 atoms): 11 s on 16 vCPUs (Intel Xeon).", "melt, quench and vibrations of the glass with PET-MAD, 6 runs (98 atoms): 2,226 to 2,984 s each on 4 vCPUs (AMD EPYC).", "r²SCAN relaxation of the glass in the DFT code, 6 runs (98 atoms): 132 to 1,008 s each on 16 vCPUs (AMD EPYC, Intel Xeon).", "levels of the glass in the DFT code, once with HSE06 and twice with dielectric-dependent PBE0, 6 runs (98 atoms): 414 to 530 s each on 16 vCPUs (AMD EPYC).", "melt and quench of the insulator on the channel with PET-MAD, 10 runs (289 atoms): 1,021 to 2,024 s each on 16 vCPUs (AMD EPYC, Intel Xeon).", "r²SCAN relaxation of the stack in the DFT code, 10 runs (379 atoms): 470 to 674 s each on 16 vCPUs (AMD EPYC, Intel Xeon)."]}